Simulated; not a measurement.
{"formula": "SrN2", "space_group": "C2/c", "property": "magnetic moments under pressure", "method": {"name": "r²SCAN, from cells of slightly less and more volume with the shape and atoms relaxed, at 0 K", "program": "dft", "known_error": "In our tests of r²SCAN on three strongly magnetic metals, the net moment's fall with pressure was within 12% of the measured one in two of them, but three times too small in YFe₂, and in 29 crystals whose d ln m/d ln V was 1 or more, another meta-GGA found no magnetic order in half, and typically differed by a factor of two in the rest."}, "notes": ["The remaining notes are on the crystal's structure and ground state.", "r²SCAN makes azides too stable beside N₂. So an azide can seem stable though the real one would release energy by giving off N₂."], "caution": "The crystal's structure or ground state is in some doubt; see the notes after the results.", "values": {"log_moment_slope_with_log_volume": 0.62, "hydrostatic_bulk_modulus_GPa": 67.1}, "measured": ["Measured on SrN2 (I4/mmm): bulk modulus 78 GPa (298 K, synchrotron powder XRD in a diamond-anvil cell)."], "structure": {"cell": {"a": 6.672, "b": 4.159, "c": 6.892, "beta": 104.96}, "sites": [["Sr", "4e", 0, 0.1937, 0.25], ["N", "8f", 0.202, 0.3634, 0.9497]], "relaxed_in": "r²SCAN", "starting_structure": "a calculated one from the Open Quantum Materials Database"}, "ground_state": {"method": "r²SCAN", "program": "dft", "energy_above_hull_meV_per_atom": 10, "magnetic_order": "antiferromagnetic"}, "notes_on_the_results": {"notes": ["With 2% less and more volume (steps of 0.02 in ln V), and the shape and atoms relaxed, in the same magnetic order, the pressure changes by +1.41 and −1.28 GPa, which is a bulk modulus of 67.1 GPa. Each 1% of volume changes a by 0.35%, b by 0.31% and c by 0.35%, and the angles too.", "The integral of the spin density's size, which is 0.37 μB per atom, changes by −1.27% when squeezed and by +1.20% when stretched, so d ln m/d ln V is 0.62.", "The remaining notes are on the crystal's structure and ground state.", "The crystal lies 10 meV per atom above another structure of this formula, a measured one (COD 1534678) in space group I4/mmm.", "Only some starts reach its moments, and DFT often gives such a metal moments that the real one lacks, so this one's may not be real."]}, "run_times": {"this_property": ["r²SCAN relaxation in a fixed cell, 9 runs (12 atoms, 504 k-points, spin-polarised): from 25 s (2 steps) to 68 s (1 step) on 16 vCPUs, summing to 6.9 min."]}}